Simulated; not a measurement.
{"material": "amorphous SiO₂/largely crystalline HfO₂ with an oxide layer of 75% Sr and 25% Te", "family": "dipole layers between amorphous silica and largely crystalline hafnia", "design": {"dopant": "Te", "codopant": "Sr", "share": 75}, "added_cations_1e14_per_cm2": {"Sr": 5.44, "Te": 1.81}, "method": "Learned potentials made this structure. NEP89 quenched the two films, and PET-MAD relaxed them, and then, with every mass set to 25 u, melted the middle of the stack at 5000 K, held it at 3200 K for 4.5 ps, cooled it to 1400 K in 9 ps and then to 100 K, and relaxed it. r²SCAN at 500 eV (PAW, Γ point, dipole correction) then relaxed it for up to 12 steps, towards 0.12 eV/Å. Atoms tagged 0 stayed where the potentials put them, and those tagged 2 moved as one body. The undoped stacks' and crystalline oxides' values were calculated beforehand in the DFT code, with the same PAW files. A threshold shift is the vacuum step of a blank, which is the same stack with a layer of HfO₂, less this stack's.", "check_against_measurements": "This method missed its check: for six elements, differences between mean shifts were 0.32 V off, where 0.25 was allowed and predicting no change gives 0.44. That supports a large change's direction, and not its size. The other quantities are unchecked. Measured with Sr alone, in other stacks: the most negative of five caps of unknown dose (Kirsch et al., Applied Physics Letters, 2008), whose shifts were 0.25 to 0.6 V in size (Sivasubramani et al., VLSI Symposium 2007). No measured shift was compared for Te.", "limits": "There is no silicon channel, gate metal or fixed charge, and the layer was put at the interface by hand. The potentials have no explicit long-range electrostatics. PET-MAD's energies favour large dipoles more than r²SCAN's do, so it probably exaggerates differences between layers. The slab's free faces can set its gap. The melt's height is fixed by an assumed volume for each oxide, which the added thickness mostly repeats.", "note": "This is one small glass. Its step scatters from glass to glass by 0.6 to 1.2 V, depending on the layer, so only the mean of many is a prediction. A state's shares are as the DFT code divides it among the atoms, and another division would give other shares.", "zero_of_the_shifts": "The blank only adds HfO₂ to HfO₂, which should shift nothing, yet its vacuum step lies 0.26 ± 0.05 V from that of the stack with no layer, for an unknown cause. So the zero of these shifts is unsure by about that much, and those from the blank were mostly more negative than the measured ones.", "threshold_shift_of_all_cells_V": {"mean": -1.175, "standard_error": 0.09, "cells": 128, "mean_from_the_stack_with_no_layer": -0.911}, "r2SCAN": {"vacuum_step_hafnia_less_silica_eV": -0.387, "slab_gap_eV": 4.142, "highest_filled_state_shares": {"Si": 0.02, "O": 0.71, "Hf": 0.02, "Te": 0.23, "Sr": 0.02}, "lowest_empty_state_shares": {"Si": 0.0, "O": 0.46, "Hf": 0.16, "Te": 0.35, "Sr": 0.04}, "threshold_shift_V": -1.141, "largest_force_left_eV_per_angstrom": 0.236, "dopants": {"Sr": {"effective_coordination_number": 5.86, "oxygen_bond_angstrom": 2.577, "share_of_its_oxygens_on_Si": 0.36, "share_of_its_oxygens_on_Hf": 0.61}, "Te": {"effective_coordination_number": 3.42, "oxygen_bond_angstrom": 1.944, "share_of_its_oxygens_on_Si": 0.38, "share_of_its_oxygens_on_Hf": 0.38}}, "Si_O_Si_bridges": 45, "oxygens_on_one_Si": 7, "O_O_bonds": 0}, "structure_from_the_learned_potentials": {"cell_angstrom": [10.5, 10.5, 29.0], "elements": "Si O O O O O O O O O Si O Si O O Si Si Si O O O O Si O O O O O Si O O Si O O O Si Si O O O O O O O O Si O Si O O Si Si Si O Si Si Si Si O O Si O O Si O O O Si O O Si O O O Hf Hf Hf O O Hf Hf O O O O Hf O O O Hf O O Hf O O O Hf O O Hf Hf Hf O Hf O O O O Hf O Hf O O O Hf Hf O O O O Hf O Hf O Hf O O O O Hf O O O O O O O Hf O O O O Hf Hf O O Te O O O O Sr Sr Sr Sr Te O O Sr O O Sr", "tags": "101111111000101100001001001001001111110001001000101111111000110011000111211211111111222211121212121221211221222221112122212122121222112111211222111111111111111111", "positions_angstrom": [[7.273, 3.947, 12.18], [1.604, 3.578, 8.484], [9.083, 1.701, 9.304], [1.897, 1.062, 12.037], [7.557, 5.567, 12.168], [8.103, 9.732, 9.735], [0.252, 9.594, 12.509], [4.742, 5.522, 10.788], [5.497, 9.482, 10.4], [5.848, 6.997, 8.847], [1.526, 3.075, 6.951], [8.261, 9.441, 5.22], [9.427, 2.5, 10.626], [1.726, 1.472, 6.886], [8.186, 3.44, 10.924], [1.608, 4.048, 10.007], [8.939, 3.014, 5.866], [4.393, 4.19, 6.893], [9.164, 0.213, 7.343], [5.529, 4.785, 5.834], [4.175, 1.162, 10.542], [5.599, 0.946, 6.048], [9.341, 0.075, 5.725], [0.845, 8.023, 9.822], [7.541, 5.536, 7.404], [2.897, 3.779, 6.287], [3.637, 5.206, 13.044], [0.413, 10.182, 5.463], [8.28, 0.438, 8.663], [2.43, 7.441, 11.916], [4.138, 5.215, 8.126], [7.196, 8.347, 5.852], [0.502, 7.815, 14.371], [7.085, 8.114, 11.645], [0.515, 0.075, 9.988], [9.932, 8.442, 13.355], [1.42, 9.419, 9.297], [3.711, 2.651, 12.802], [1.435, 9.415, 7.703], [3.192, 10.084, 5.815], [8.231, 4.339, 5.162], [9.786, 1.412, 11.861], [5.116, 2.912, 7.589], [6.744, 0.899, 8.378], [8.261, 6.709, 9.75], [7.1, 5.345, 5.844], [7.702, 2.66, 6.89], [7.386, 6.855, 8.348], [2.872, 9.633, 9.963], [7.171, 6.848, 5.164], [0.538, 0.334, 11.577], [4.544, 6.173, 9.344], [3.594, 1.181, 12.106], [7.27, 0.257, 12.032], [4.311, 10.293, 9.654], [8.129, 6.871, 11.388], [7.026, 9.617, 10.965], [1.708, 10.411, 6.447], [7.702, 8.119, 7.381], [9.097, 1.572, 5.074], [4.172, 4.207, 11.854], [1.261, 5.591, 10.287], [4.488, 10.1, 8.044], [6.295, 1.896, 7.186], [2.977, 3.722, 10.757], [9.446, 7.355, 12.216], [5.653, 8.899, 5.87], [4.717, 10.113, 6.435], [10.487, 3.394, 6.377], [0.336, 3.293, 10.708], [1.976, 7.031, 10.426], [3.263, 7.154, 9.442], [4.698, 5.927, 23.926], [1.136, 5.894, 20.274], [7.469, 7.808, 19.789], [6.137, 9.43, 22.399], [7.598, 9.328, 16.085], [6.618, 5.976, 20.316], [8.803, 9.341, 14.142], [9.979, 0.678, 19.794], [2.734, 7.103, 19.808], [0.541, 2.346, 20.316], [6.117, 2.706, 20.16], [9.178, 7.0, 19.228], [2.256, 5.929, 23.874], [0.886, 2.429, 22.394], [9.949, 9.429, 23.926], [5.022, 0.68, 22.108], [0.514, 3.906, 17.394], [4.549, 3.589, 18.766], [9.406, 9.023, 16.908], [10.271, 7.679, 22.111], [6.542, 0.643, 19.3], [5.023, 7.678, 22.112], [8.126, 5.527, 16.074], [10.272, 4.18, 22.11], [8.27, 1.069, 13.673], [2.256, 2.43, 23.867], [9.828, 1.613, 14.761], [8.803, 4.178, 23.503], [6.14, 2.429, 22.404], [7.496, 4.232, 19.837], [9.949, 5.929, 23.925], [10.336, 8.401, 18.617], [3.13, 10.209, 16.885], [5.022, 4.178, 22.111], [2.298, 0.677, 21.912], [0.786, 9.434, 20.246], [0.888, 5.93, 22.4], [2.256, 9.433, 23.872], [3.55, 4.177, 23.5], [7.507, 2.432, 23.882], [7.55, 4.175, 21.919], [6.23, 9.424, 20.284], [0.75, 4.11, 19.388], [2.305, 3.566, 16.572], [7.55, 0.684, 21.919], [9.277, 4.225, 19.185], [7.549, 7.679, 21.918], [4.697, 9.428, 23.923], [3.55, 0.677, 23.497], [5.727, 3.648, 11.954], [6.137, 5.928, 22.401], [2.144, 2.012, 15.463], [3.551, 7.677, 23.501], [7.507, 9.432, 23.872], [6.703, 7.428, 17.91], [2.3, 4.181, 21.913], [4.528, 1.309, 18.865], [8.802, 7.678, 23.502], [9.951, 2.428, 23.923], [10.271, 0.678, 22.108], [3.585, 8.887, 19.305], [1.942, 4.92, 15.186], [4.698, 2.426, 23.926], [8.342, 1.645, 19.03], [7.023, 0.546, 15.091], [2.854, 0.119, 18.761], [7.507, 5.93, 23.874], [1.63, 7.55, 18.168], [4.335, 3.402, 16.818], [2.3, 7.679, 21.917], [0.887, 9.429, 22.398], [8.803, 0.678, 23.502], [8.739, 9.542, 19.573], [6.602, 10.288, 17.54], [1.973, 6.269, 13.699], [0.746, 0.401, 18.236], [6.36, 7.858, 15.438], [4.128, 0.025, 13.073], [6.489, 4.359, 18.087], [4.678, 8.072, 12.73], [3.812, 7.946, 16.839], [8.827, 3.248, 16.775], [1.158, 2.975, 13.501], [6.461, 6.083, 16.554], [2.563, 3.258, 18.719], [3.877, 5.648, 19.08], [0.792, 10.378, 15.755], [3.192, 7.383, 14.572], [7.788, 3.062, 13.44], [4.561, 1.233, 15.354]]}, "structure_after_r2SCAN": {"cell_angstrom": [10.5, 10.5, 29.0], "elements": "Si O O O O O O O O O Si O Si O O Si Si Si O O O O Si O O O O O Si O O Si O O O Si Si O O O O O O O O Si O Si O O Si Si Si O Si Si Si Si O O Si O O Si O O O Si O O Si O O O Hf Hf Hf O O Hf Hf O O O O Hf O O O Hf O O Hf O O O Hf O O Hf Hf Hf O Hf O O O O Hf O Hf O O O Hf Hf O O O O Hf O Hf O Hf O O O O Hf O O O O O O O Hf O O O O Hf Hf O O Te O O O O Sr Sr Sr Sr Te O O Sr O O Sr", "tags": "101111111000101100001001001001001111110001001000101111111000110011000111211211111111222211121212121221211221222221112122212122121222112111211222111111111111111111", "positions_angstrom": [[7.282, 3.909, 12.192], [1.604, 3.578, 8.484], [9.079, 1.714, 9.274], [1.891, 1.0, 12.002], [7.549, 5.533, 12.16], [8.11, 9.708, 9.703], [0.209, 9.55, 12.456], [4.81, 5.439, 10.757], [5.487, 9.424, 10.362], [5.848, 6.997, 8.847], [1.526, 3.075, 6.951], [8.261, 9.441, 5.22], [9.426, 2.491, 10.607], [1.726, 1.472, 6.886], [8.184, 3.421, 10.919], [1.605, 4.05, 10.005], [8.939, 3.014, 5.866], [4.393, 4.19, 6.893], [9.164, 0.213, 7.343], [5.529, 4.785, 5.834], [4.189, 1.134, 10.54], [5.599, 0.946, 6.048], [9.341, 0.075, 5.725], [0.856, 8.001, 9.811], [7.541, 5.536, 7.404], [2.897, 3.779, 6.287], [3.678, 5.227, 12.991], [0.413, 10.182, 5.463], [8.28, 0.438, 8.663], [2.41, 7.409, 11.938], [4.138, 5.215, 8.126], [7.196, 8.347, 5.852], [0.431, 7.76, 14.319], [7.102, 8.071, 11.597], [0.499, 0.057, 9.95], [9.899, 8.365, 13.268], [1.418, 9.398, 9.292], [3.663, 2.648, 12.737], [1.435, 9.415, 7.703], [3.192, 10.084, 5.815], [8.231, 4.339, 5.162], [9.776, 1.376, 11.807], [5.116, 2.912, 7.589], [6.744, 0.899, 8.378], [8.274, 6.663, 9.72], [7.1, 5.345, 5.844], [7.702, 2.66, 6.89], [7.386, 6.855, 8.348], [2.865, 9.616, 9.951], [7.171, 6.848, 5.164], [0.525, 0.294, 11.543], [4.564, 6.149, 9.355], [3.589, 1.15, 12.102], [7.228, 0.232, 11.954], [4.307, 10.266, 9.657], [8.126, 6.816, 11.353], [7.008, 9.564, 10.912], [1.708, 10.411, 6.447], [7.702, 8.119, 7.381], [9.097, 1.572, 5.074], [4.183, 4.157, 11.843], [1.247, 5.585, 10.28], [4.488, 10.1, 8.044], [6.295, 1.896, 7.186], [2.985, 3.728, 10.718], [9.474, 7.274, 12.123], [5.653, 8.899, 5.87], [4.717, 10.113, 6.435], [10.487, 3.394, 6.377], [0.335, 3.281, 10.7], [1.979, 7.016, 10.443], [3.284, 7.126, 9.484], [4.72, 5.416, 23.601], [1.062, 5.416, 19.964], [7.495, 7.289, 19.469], [6.158, 8.919, 22.074], [7.404, 9.099, 15.811], [6.591, 5.508, 20.013], [8.699, 9.242, 13.98], [9.667, 0.207, 19.549], [2.627, 6.714, 19.488], [0.511, 1.77, 19.987], [6.037, 2.267, 19.81], [9.101, 6.435, 18.722], [2.278, 5.418, 23.55], [0.908, 1.918, 22.069], [9.97, 8.918, 23.601], [5.044, 0.169, 21.783], [0.407, 3.607, 17.157], [4.338, 3.212, 18.684], [9.112, 8.609, 16.716], [10.293, 7.168, 21.786], [6.102, 0.145, 18.976], [5.045, 7.167, 21.788], [8.002, 5.204, 15.782], [10.294, 3.669, 21.785], [8.227, 0.97, 13.591], [2.278, 1.918, 23.542], [9.837, 1.45, 14.611], [8.824, 3.666, 23.178], [6.161, 1.918, 22.079], [7.378, 3.758, 19.524], [9.97, 5.417, 23.601], [10.268, 7.956, 18.248], [2.841, 9.947, 16.885], [5.044, 3.666, 21.787], [2.32, 0.165, 21.587], [1.011, 8.908, 19.924], [0.909, 5.418, 22.075], [2.278, 8.921, 23.548], [3.572, 3.665, 23.175], [7.529, 1.92, 23.557], [7.572, 3.663, 21.594], [6.262, 8.928, 19.934], [0.58, 3.63, 19.152], [2.249, 3.334, 16.407], [7.572, 0.173, 21.594], [9.112, 3.405, 18.904], [7.571, 7.167, 21.593], [4.719, 8.917, 23.598], [3.572, 0.166, 23.173], [5.736, 3.597, 12.006], [6.158, 5.416, 22.077], [2.097, 1.799, 15.293], [3.573, 7.166, 23.176], [7.529, 8.921, 23.548], [6.534, 7.017, 17.617], [2.322, 3.669, 21.589], [4.157, 0.926, 18.88], [8.823, 7.167, 23.177], [9.972, 1.916, 23.598], [10.293, 0.167, 21.783], [3.576, 8.494, 19.118], [1.984, 4.731, 15.059], [4.719, 1.915, 23.601], [8.005, 0.837, 18.67], [7.061, 0.535, 15.092], [2.508, -0.378, 18.803], [7.529, 5.419, 23.55], [1.588, 7.144, 17.843], [4.266, 3.03, 16.744], [2.321, 7.167, 21.592], [0.909, 8.918, 22.073], [8.824, 0.167, 23.178], [8.914, 8.845, 19.587], [6.017, 9.848, 17.184], [1.986, 6.181, 13.656], [0.355, -0.197, 18.016], [6.13, 7.834, 15.049], [4.134, -0.002, 13.065], [6.444, 4.054, 17.728], [4.761, 7.926, 12.842], [4.079, 7.921, 16.724], [8.754, 2.923, 16.399], [1.068, 2.891, 13.417], [6.336, 5.565, 16.385], [2.402, 2.961, 18.528], [3.849, 5.239, 18.899], [0.756, 10.132, 15.582], [3.124, 7.292, 14.584], [7.84, 3.008, 13.426], [4.468, 0.88, 15.434]]}, "run_times": ["melt and quench of 2 cells with the learned potential PET-MAD, 64 runs (162 atoms): 2,706 to 5,179 s each on 4 vCPUs (AMD EPYC, Intel Xeon).", "r²SCAN relaxation, 128 runs (162 atoms): 121 to 1,333 s each on 16 vCPUs (AMD EPYC, Intel Xeon).", "HSE06 single point, 4 runs (162 atoms): 609 to 1,243 s each on 16 vCPUs (AMD EPYC, Intel Xeon)."]}